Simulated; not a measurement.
{"material": "amorphous Ge₇₉Bi₂₁ oxide", "family": "optical oxide films and glasses", "design": {"base": "Ge", "second": "Bi", "second_percent": 21, "third": null, "third_percent": 0, "fourth": null, "fourth_percent": 0}, "nominal_atomic_percent": {"Bi": 7.25, "Ge": 27.29, "O": 65.46}, "method": "One cell of this glass, which learned potentials quenched from the melt and DFT then relaxed. One cell's values scatter about the glass's. Springs kept the hot anions from pairing. So fast a quench leaves more disorder than a real glass has, and the composition may really crystallise or unmix. VASP then calculated the cells in r²SCAN+rVV10 at one k-point, without spin. A cell counts as relaxed if no force is over 0.15 eV/Å. A learned potential proposes how the ions follow a strain or a field, and directions in which it slides are pinned. That can leave one cell's modulus a fifth too high. The moduli are Voigt's averages, an upper bound. Neighbours are counted within 1.32 times the cation's usual distance to its three nearest anions, and their means are over the cations. The mean bond length averages each kind of bond's median. The formation energy is from the elements' crystals and molecules, whose runs had their own cutoff and k-meshes, with no correction. The electrons' responses are plain r²SCAN's. The spectrum is of independent electrons on a finer mesh, with the empty bands raised by HSE06's shift. Tauc's line is fitted where α is 30,000 to 200,000 per cm, and no gap is given where it ends well below the cells' lowest transitions. The index is at 633 nm, from ε∞ in a finite field, with that spectrum's dispersion.", "check_against_measurements": {"summary": "Against measurements on dense films and bulk glasses of oxides and oxynitrides, this method's mean error, and its root-mean-square error in a change, were: density 1% low and 5% (45 cases); Young's modulus 18% low and 21% (29 cases); index 1% high and 3% (34 cases); dielectric constant κ 3% low and 37% (76 cases); Tauc gap 13% low and 23% (31 cases, and 1 with no value). Over amorphous materials of all sorts, they were 1% high and 2% for 50 bond lengths, and 1% high and 13% for 53 coordination numbers. No formation energy or thermal conductivity was compared.", "properties": {"density": {"bar": "met", "least_change_taken_as_resolved": "12%"}, "Young's modulus": {"bar": "missed, with an error in a change of 21% (23% among films), against a bar of 11% and 64% for predicting no change", "least_change_taken_as_resolved": "26%"}, "refractive index": {"bar": "missed, with an error in a change of 4.1% among films, against a bar of 3.5% and 19% for predicting no change", "least_change_taken_as_resolved": "7%"}, "dielectric constant κ": {"bar": "missed, with an error in a change of 37% (45% among films), against a bar of 15% and 90% for predicting no change", "least_change_taken_as_resolved": "57%"}, "Tauc gap": {"bar": "missed, with an error in a change of 23%, against a bar of 9% and 39% for predicting no change", "least_change_taken_as_resolved": "26%"}, "mean bond length": {"bar": "missed, with an error in a change of 2.7% among films, against a bar of 2% and 22% for predicting no change", "least_change_taken_as_resolved": "4%"}, "mean coordination number": {"bar": "missed, with an error in a change of 13% (15% among films), against a bar of 10% and 69% for predicting no change", "least_change_taken_as_resolved": "17%"}}}, "atoms_in_the_cell": {"Bi": 8, "Ge": 28, "O": 68}, "density_g_per_cm3": 4.961, "youngs_modulus_gpa": 50.495, "mean_coordination": 4.222, "mean_bond_length_angstrom": 1.87, "formation_energy_ev_per_atom": -1.651, "bulk_modulus_gpa": 28.57, "shear_modulus_gpa": 20.945, "failures": [], "structure_from_the_learned_potential": {"cubic_cell_side_angstrom": 11.857, "positions_angstrom": {"Bi": [[3.231, 3.727, 3.629], [9.242, 0.135, 3.617], [8.513, 11.444, 9.924], [3.394, 6.449, 9.876], [0.641, 9.33, 8.988], [7.021, 3.484, 3.229], [11.806, 1.511, 9.241], [9.334, 2.176, 0.607]], "Ge": [[11.607, 11.834, 1.098], [1.715, 5.828, 1.25], [2.919, 7.501, 3.363], [6.994, 6.175, 9.634], [10.795, 7.071, 0.197], [8.15, 0.095, 6.765], [0.015, 2.127, 4.919], [7.932, 5.785, 0.685], [4.747, 9.575, 10.04], [0.329, 8.917, 2.118], [9.633, 8.134, 9.368], [5.973, 1.427, 0.65], [5.773, 1.91, 7.136], [3.33, 5.942, 6.15], [4.403, 0.96, 9.643], [2.294, 0.222, 11.371], [7.737, 7.277, 5.228], [5.336, 10.955, 5.824], [1.228, 2.643, 0.542], [4.589, 10.479, 0.929], [3.075, 10.477, 3.812], [7.479, 4.514, 6.92], [10.577, 4.039, 7.107], [5.818, 6.753, 2.662], [10.849, 8.613, 4.997], [0.734, 11.192, 5.875], [0.419, 6.677, 7.105], [5.223, 8.29, 7.309]], "O": [[6.586, 7.886, 6.352], [6.381, 3.287, 6.26], [2.916, 6.199, 0.082], [1.286, 10.4, 7.308], [9.968, 1.103, 10.311], [7.06, 10.738, 6.025], [0.618, 11.54, 11.402], [4.68, 2.213, 8.461], [4.201, 6.831, 7.469], [10.866, 3.455, 5.486], [1.701, 5.547, 6.657], [3.45, 10.802, 11.432], [5.752, 11.685, 1.381], [3.639, 7.154, 4.95], [4.829, 1.636, 11.186], [7.912, 5.294, 10.858], [7.904, 5.542, 5.553], [10.732, 8.519, 8.045], [9.268, 11.31, 7.912], [1.831, 3.992, 1.418], [0.477, 10.68, 2.214], [10.653, 7.023, 10.323], [3.84, 4.402, 5.56], [11.799, 1.738, 1.354], [6.515, 6.704, 1.063], [8.901, 3.734, 7.521], [2.509, 1.417, 0.753], [9.276, 6.856, 0.998], [7.125, 1.057, 7.862], [4.948, 0.806, 6.048], [4.44, 7.843, 2.503], [2.389, 5.766, 2.997], [0.009, 5.813, 0.792], [9.534, 9.614, 10.297], [10.788, 5.777, 7.233], [5.442, 9.378, 11.69], [1.464, 2.787, 4.261], [0.283, 7.689, 5.685], [6.578, 5.181, 8.241], [2.057, 11.557, 4.732], [5.087, 11.228, 9.348], [5.838, 8.783, 8.874], [2.145, 9.006, 3.99], [8.14, 4.315, 1.612], [9.879, 11.852, 1.092], [4.422, 9.744, 6.718], [11.432, 8.669, 0.551], [3.262, 10.51, 2.063], [2.626, 0.802, 9.738], [11.151, 10.343, 5.24], [3.279, 8.623, 9.819], [11.055, 1.113, 3.756], [0.723, 2.821, 10.764], [0.27, 0.988, 6.293], [5.641, 2.607, 1.878], [8.418, 1.78, 2.571], [4.775, 10.648, 4.202], [1.681, 7.764, 1.918], [7.133, 7.476, 3.613], [8.144, 7.338, 8.946], [10.994, 8.368, 3.265], [8.695, 1.07, 5.457], [5.458, 6.533, 10.329], [7.507, 1.443, 11.689], [5.453, 5.134, 3.161], [11.528, 3.323, 8.333], [1.287, 7.428, 8.434], [9.212, 8.19, 5.428]]}}, "structure_relaxed_by_dft": {"cubic_cell_side_angstrom": 11.707, "positions_angstrom": {"Bi": [[3.252, 3.665, 3.545], [9.055, 0.045, 3.467], [8.471, 11.256, 9.774], [3.291, 6.296, 9.725], [0.835, 9.217, 9.015], [7.019, 3.426, 3.271], [0.028, 1.459, 9.03], [9.19, 2.214, 0.483]], "Ge": [[11.454, 0.061, 1.119], [1.69, 5.811, 1.267], [2.838, 7.441, 3.431], [6.901, 6.1, 9.473], [10.645, 6.971, 0.186], [8.089, 0.129, 6.651], [11.683, 2.113, 4.741], [7.791, 5.737, 0.67], [4.73, 9.439, 9.923], [0.258, 8.859, 2.092], [9.622, 7.922, 9.145], [5.896, 1.4, 0.702], [5.694, 1.904, 7.056], [3.152, 5.771, 6.141], [4.38, 0.955, 9.564], [2.288, 0.165, 11.274], [7.651, 7.198, 5.146], [5.277, 10.782, 5.8], [1.268, 2.642, 0.49], [4.572, 10.255, 0.974], [3.046, 10.4, 3.802], [7.402, 4.436, 6.791], [10.444, 3.98, 6.963], [5.719, 6.68, 2.675], [10.702, 8.537, 4.959], [0.743, 11.104, 5.85], [0.278, 6.696, 7.112], [5.082, 8.121, 7.223]], "O": [[6.369, 7.688, 6.176], [6.278, 3.241, 6.097], [2.787, 6.398, 0.085], [1.31, 10.379, 7.319], [9.875, 1.115, 10.152], [6.999, 10.554, 6.011], [0.593, 11.376, 11.269], [4.647, 2.244, 8.413], [4.086, 6.657, 7.446], [10.679, 3.451, 5.307], [1.512, 5.454, 6.636], [3.445, 10.581, 11.301], [5.728, 11.486, 1.411], [3.557, 7.008, 4.985], [4.665, 1.615, 11.152], [7.82, 5.206, 10.699], [7.874, 5.456, 5.43], [10.81, 8.24, 7.855], [9.267, 11.223, 7.763], [1.983, 3.992, 1.274], [0.47, 10.605, 2.234], [10.568, 6.799, 10.16], [3.684, 4.226, 5.573], [11.584, 1.845, 1.255], [6.311, 6.557, 1.035], [8.78, 3.578, 7.393], [2.427, 1.323, 0.858], [9.075, 6.901, 0.925], [7.07, 1.071, 7.78], [4.841, 0.773, 6.024], [4.365, 7.81, 2.558], [2.377, 5.688, 2.991], [11.665, 5.715, 0.881], [9.634, 9.452, 9.999], [10.52, 5.718, 7.171], [5.445, 9.183, 11.562], [1.383, 2.762, 3.996], [0.278, 7.536, 5.548], [6.473, 5.087, 8.097], [2.068, 11.52, 4.72], [5.137, 11.101, 9.271], [5.812, 8.649, 8.737], [2.113, 8.956, 4.092], [8.084, 4.292, 1.618], [9.721, 0.012, 1.037], [4.292, 9.6, 6.666], [11.318, 8.575, 0.482], [3.196, 10.392, 2.049], [2.607, 0.707, 9.614], [11.007, 10.261, 5.225], [3.235, 8.532, 9.608], [10.886, 1.035, 3.605], [0.857, 2.786, 10.532], [0.218, 1.055, 6.194], [5.559, 2.572, 1.95], [8.248, 1.72, 2.448], [4.767, 10.502, 4.152], [1.592, 7.696, 2.025], [7.119, 7.408, 3.502], [8.087, 7.213, 8.728], [10.715, 8.363, 3.206], [8.505, 1.089, 5.278], [5.372, 6.46, 10.183], [7.353, 1.426, 11.444], [5.384, 5.077, 3.263], [11.446, 3.306, 8.18], [1.369, 7.281, 8.406], [9.062, 8.173, 5.458]]}}, "run_times": ["melt and quench on the learned potential PET-MAD-S 1.6 (with VASP's single points, to correct its pressure), 6 runs (96 to 104 atoms): 7,248 to 10,034 s each on 4 vCPUs (AMD EPYC, Intel Xeon).", "r²SCAN+rVV10 relaxation in VASP, 6 runs (96 to 104 atoms): 1,198 to 3,426 s each on 16 vCPUs (AMD EPYC, Intel Xeon).", "r²SCAN response to a field in VASP, 4 runs (96 to 101 atoms): 2,766 to 6,094 s each on 16 vCPUs (AMD EPYC).", "r²SCAN response to a field in VASP (again, by damped steps, as the Born charges had missed their sum rule), 4 runs (96 to 101 atoms): 2,970 to 4,697 s each on 16 vCPUs (AMD EPYC, Intel Xeon).", "r²SCAN+rVV10 force constants in VASP, 4 runs (96 to 101 atoms): 971 to 1,876 s each on 16 vCPUs (AMD EPYC, Intel Xeon).", "r²SCAN+rVV10 elastic constants in VASP, 6 runs (96 to 104 atoms): 1,952 to 3,095 s each on 16 vCPUs (AMD EPYC, Intel Xeon).", "HSE06 levels in VASP, 4 runs (96 to 101 atoms): 275 to 483 s each on 16 vCPUs (AMD EPYC, Intel Xeon).", "r²SCAN optical spectrum in VASP, 4 runs (96 to 101 atoms): 644 to 1,496 s each on 16 vCPUs (AMD EPYC, Intel Xeon)."]}